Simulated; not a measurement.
{"formula": "KTlZrF6", "space_group": "P-31c", "property": "orbital make-up of the electronic states", "method": {"name": "r²SCAN, with Löwdin's projections of the states", "program": "our DFT code", "known_error": "In our tests on 61 crystals, our DFT code and VASP agreed within 0.05 eV on a centre and 1 point on a share nine times in ten, but another choice of orbitals often changes a share by 10 to 60% of itself, and typically moves a centre by 0.1 eV, or by 0.3 for an early metal's d and 0.7 for a metal's p."}, "notes": ["Our DFT code projects the states on free atoms' orbitals, made orthogonal by Löwdin's method, and our own script averages over energy, so counts and shares are approximate.", "A shell's centre is the mean energy of the middle 80% of its filled states, over all its element's atoms, and its marks are the means around their 10% and 90% points. Its count includes its share of the bonds, so a formally empty shell has one too.", "What a shell has below the lowest energy that is counted, as in the 2s bands of N, O and F, is left out, so its count can be short.", "Energies are from the valence-band top, and states are counted down to −12 eV, or −17 for K 3p and Tl 6s. A shell may have gaps between its marks, so its centre is a mean and needn't be a level. Weight in a distant band can pull a mark far out, and the centre too.", "The shares of the highest filled and the lowest empty state are means over any states that are degenerate with them. Those within 0.3 eV can differ, since a flatter band nearby can outweigh that state.", "The rest of the states lies in shells that aren't named, such as most elements' outer s, or in no orbital, as between the atoms. Most metals' empty p shells aren't projected on, so their neighbours' counts and shares take in part of that weight.", "These states are calculated without spin–orbit coupling, which would split Tl 6p.", "The remaining notes are on the crystal's structure and ground state.", "The gap of a halide in r²SCAN is typically 25 to 35% too narrow, by our tests.", "With spin–orbit coupling a gap in r²SCAN is usually too narrow, so it needn't be nearer the real one than the gap without."], "structure": {"cell": {"a": 6.497, "c": 9.752}, "sites": [["K", "2c", "1/3", "2/3", 0.25], ["Tl", "2b", 0, 0, 0], ["Zr", "2d", "2/3", "1/3", 0.25], ["F", "12i", 0.0718, 0.4099, 0.6358]], "relaxed_in": "r²SCAN", "starting_structure": "a calculated one from the Alexandria database"}, "values": {"filled_shells": {"K 3p": {"electrons_per_atom": 6.0, "centre_eV": -10.53, "lower_mark_eV": -10.5, "upper_mark_eV": -10.5}, "Tl 6s": {"electrons_per_atom": 1.9, "centre_eV": -1.43, "lower_mark_eV": -4.2, "upper_mark_eV": -0.2}, "Tl 6p": {"electrons_per_atom": 0.3, "centre_eV": -2.91, "lower_mark_eV": -3.9, "upper_mark_eV": -2.1}, "Zr 4d": {"electrons_per_atom": 1.5, "centre_eV": -3.48, "lower_mark_eV": -4.1, "upper_mark_eV": -2.9}, "F 2p": {"electrons_per_atom": 5.6, "centre_eV": -2.48, "lower_mark_eV": -3.7, "upper_mark_eV": -1.7}}, "shares_within_0.3_eV_of_the_valence_band_top_percent": {"Tl 6s": 58, "F 2p": 38, "Zr 4d": 1, "the rest": 3}, "shares_within_0.3_eV_of_the_conduction_band_bottom_percent": {"Tl 6p": 78, "Zr 4d": 8, "F 2p": 3, "the rest": 11}, "shares_of_the_highest_filled_state_percent": {"Tl 6s": 55, "F 2p": 44, "the rest": 1}, "shares_of_the_lowest_empty_state_percent": {"Tl 6p": 75, "Zr 4d": 5, "F 2p": 2, "the rest": 18}}, "ground_state": {"method": "r²SCAN", "program": "our DFT code", "energy_above_hull_meV_per_atom": 52, "magnetic_order": "none"}, "notes_on_the_results": {"notes": ["The highest energy at which K 3p holds most of the states is −10.50 eV, and the next band begins 2.05 eV above that."]}, "run_times": {"this_property": ["Our DFT code, r²SCAN single point with density of states (18 atoms, 75 k-points, 600-point k-mesh for the density of states): 19 s on 16 vCPUs (Intel Xeon)."]}}